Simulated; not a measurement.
{"property": "binding of a point defect to a dislocation", "host": "Si", "host_structure": "diamond-cubic", "dislocation": "90° Shockley partial", "burgers_vector": "1/6⟨112⟩, 2.22 Å long", "line": "⟨110⟩", "glide_plane": "{111}", "form": "glide set, with the double-period reconstruction", "defect": "Ta in place of Si", "series": ["Substitutes for Si, and its vacancy, at the 90° Shockley partial (double period) in Si, by defect", "Ta in place of Si at the dislocations of Si, by dislocation", "Substitutional Ta at the 90° Shockley partial (double period) in diamond-cubic elements, by host"], "definition": "The defect's energy in the perfect crystal less that at its best place found at the core, each over the same cell without it, so that a positive value means attraction. The defect is defined by the atoms added and removed, and may take any shape. The main value has the Fermi level at the middle of each method's own gap, and on each side the charge that HSE06 makes stable there, among those found. The cores' own bands keep their filling.", "cell": "A periodic cell of 576 atoms, 15.4 Å long along the line, has two straight dislocations of opposite sign, joined by a ribbon of intrinsic stacking fault. Each lies 19 Å from the nearest other, and the cell was strained to cancel its mean stress, except along the line. One dislocation takes the defect.", "method": "Plane-wave PAW DFT in our DFT code, at 0 K, with no vibrations or spin–orbit coupling. Every run has a cutoff of 330 eV (the middle of its fade, and below the program's default for many elements) and Gaussian smearing of 0.01 eV. r²SCAN relaxed the structures, at its own lattice. The values in HSE06 and a dielectric-dependent r²SCAN hybrid (8.5% exact exchange, which is 1/ε∞ in r²SCAN) are single points on those. Each supercell's energy follows our DFT code's search for lower electronic states, magnetic ones included. The reference is a perfect supercell of 576 atoms with the same length along the line. Forces are under 0.02 eV/Å, at the k-point (¼, ¼, ¼). Charged cells have Kumagai and Oba's correction, with r²SCAN's static permittivity (a mean of 11.7), and the two cells are aligned by the potential at the atoms farthest from the cores. A charge counts only where our own test finds its carriers bound to the defect, and not spread through the cell or along a core. A carrier that only a hybrid's own relaxation would trap is missed.", "search": "At the core the learned potential PET-MAD made 79 relaxations, from unlike sites and from random leaps. At each charge of the main search another learned potential relaxed 59 starts. DFT relaxed 18 structures: the lowest of those and some sites picked for their strain or bonding, and at other charges its own lowest. The perfect crystal was searched likewise, with 9 in DFT.", "known_errors": "This kind of calculation missed its small check against measurements. In Si, r²SCAN binds neutral O 44% and neutral B 90% more strongly than measured, and neutral Au 53% more weakly, though measurements average over sites. A weaker check of sites, mostly against images of nitride alloys, passed with 9 of 10: in eight cases in GaN, AlN and diamond (four from one experiment) r²SCAN puts the solute on the observed side of the core, as its size alone would, and in GaN it picks the dislocation that gathers more Al, but not the one that gathers more Mg. Binding energies in other hosts, and the charge levels, are unchecked. In 15 repeats, a cell with 1.8 times the atoms changed r²SCAN's binding by 0.025 eV (3%) on average, and by up to 0.08 eV (20%) for a charged dopant in GaAs. In 5, a longer line changed it by 0.016 eV (1%) on average. In 29 random cases, two searches from different seeds, one twice as wide and neither with exchanges of atoms, gave main values within 0.05 eV in 25. For a vacancy and an interstitial in SiC they differed by 0.6 and 0.7 eV (19 and 66%). In 6 cases the energy at some charge differed by over 0.1 eV, so the other charges and the levels are less sure. On 67 bindings in 14 semiconductors, r²SCAN in VASP differed by 0.024 eV (2%) on average, and at most by 0.18 eV (43%), for Cu in InP. That leaves out five in which VASP ended in another spin state, and those in which it gave no value. In 58 tests of r²SCAN, PBEsol and RPBE on small cells, these settings gave forces within 0.5% of those at 600 eV with the default cores.", "charge": {"at_the_core": 0, "in_the_perfect_crystal": 0}, "binding_energy_eV": {"r²SCAN": 1.36, "HSE06": 1.39, "dielectric-dependent r²SCAN hybrid": 1.36}, "agreement": "All find attraction. They span 0.03 eV, or 2% of their mean size.", "by_charge": {"+1": {"r²SCAN at the core": "8 Si at 2.45–3.05 Å, 0.0 μB", "r²SCAN in the perfect crystal": "4 Si at 2.45–2.74 Å, 0.0 μB", "binding_eV": {"r²SCAN": 1.33, "HSE06": 1.37}}, "0": {"r²SCAN at the core": "5 Si at 2.41–2.74 Å, 1.0 μB", "r²SCAN in the perfect crystal": "4 Si at 2.50 Å, 1.0 μB", "binding_eV": {"r²SCAN": 1.36, "HSE06": 1.39}}, "−1": {"r²SCAN at the core": "5 Si at 2.39–2.71 Å, 0.0 μB", "r²SCAN in the perfect crystal": "4 Si at 2.49 Å, 2.0 μB", "binding_eV": {"r²SCAN": 1.36, "HSE06": 1.42}}}, "charge_levels": {"about": "Transitions between the charges that count, in eV above the perfect crystal's valence edge, so with no shallow, hydrogen-like ones. HSE06 has only the charges that r²SCAN makes stable in or near its gap, at the core or in the crystal. The core's are given only within the window in which the clean core stays neutral, as judged by the clean array's bands and by opening a bond to trap two carriers.", "r²SCAN": {"crystal's_gap": 0.77, "in_the_perfect_crystal": {"+1/0": 0.15, "0/−1": 0.51}, "window": [0.07, 0.59], "at_the_core": {"+1/0": 0.13, "0/−1": 0.51}, "binding_eV_with_the_Fermi_level_at_the_window's_ends": [1.33, 1.36]}, "HSE06": {"crystal's_gap": 1.15, "in_the_perfect_crystal": {"+1/0": 0.36, "0/−1": 0.81}, "window": [0.09, 0.97], "at_the_core": {"+1/0": 0.34, "0/−1": 0.79}, "binding_eV_with_the_Fermi_level_at_the_window's_ends": [1.37, 1.42]}}, "by_place": {"about": "r²SCAN's binding at each unlike place that it relaxed, with the charge 0 there and in the perfect crystal.", "columns": ["x from the core's middle (Å)", "y", "the clean site's volume (% over the crystal's)", "nearest atoms", "binding (eV)"], "rows": [[0.0, 0.4, 2.3, "5 Si at 2.41–2.74 Å", 1.36], [0.1, 0.4, 2.2, "5 Si at 2.41–2.72 Å", 1.28], [-1.3, -0.8, 0.8, "7 Si at 2.44–2.84 Å", 1.16], [1.4, -0.8, 0.0, "6 Si at 2.45–2.90 Å", 1.0], [-1.2, 0.9, 2.2, "6 Si at 2.45–2.88 Å", 0.88], [1.2, 1.0, 2.3, "6 Si at 2.47–3.02 Å", 0.79], [0.0, 2.6, 6.6, "4 Si at 2.48–2.56 Å", 0.66], [-2.1, -3.0, -5.9, "6 Si at 2.41–2.84 Å", 0.06], [-11.0, -8.9, 0.1, "4 Si at 2.50–2.51 Å", 0.01, "between the dislocations"]]}, "structures_in_r²SCAN": {"about": "Of the main states. Atoms are given in Å from the guest, with z along the line, and at the core y normal to {111}. The crystal's nearest neighbours are 2.36 Å apart. A Löwdin charge depends on its basis, and suits only a comparison of the two places.", "clean_core": {"period_ang": 7.7, "in_7.70_ang_of_line": {"rings_of_3_4_5_or_7_atoms": {"5": 4, "7": 8}, "atoms_without_their_four_usual_neighbours": {}}, "shortest_and_longest_bonds_ang": {"Si–Si": [2.31, 2.46]}, "least_and_greatest_bond_angle_deg": [94, 134]}, "at_the_core": {"ang_from_the_core's_middle": 0.4, "side": "level with its middle", "clean_site's_Voronoi_volume_percent_over_the_crystal's": 2.3, "clean_site's_neighbours": {"Si": 4}, "electron's_potential_energy_at_the_clean_site_over_the_far_atoms'_eV": -0.11, "nearest_atoms": "5 Si at 2.41–2.74 Å", "ang_off_its_site": 0.78, "host_atoms_that_moved_over_0.3_bonds": 1, "Lowdin_charge_e": 0.51, "moment_added_to_the_cell_muB": 1.0, "guest's_Hirshfeld_moment_muB": 0.54, "atoms": ["Ta 0.00 0.00 0.00", "Si 0.10 -1.04 -2.17", "Si 0.78 -0.86 2.25", "Si 0.02 2.49 -0.46", "Si -2.54 -0.78 -0.49", "Si 2.57 -0.80 -0.55", "Si 0.13 -3.06 1.48", "Si -1.18 3.18 1.49", "Si -0.66 0.05 3.80", "Si 2.33 3.18 -0.49", "Si -3.77 0.08 1.37", "Si 0.16 -3.33 -2.40", "Si 3.91 0.04 1.25", "Si -0.58 0.07 -4.14", "Si -1.19 3.23 -2.36", "Si 1.15 -4.01 -0.41", "Si -0.10 2.36 3.46"]}, "in_the_perfect_crystal": {"nearest_atoms": "4 Si at 2.50 Å", "ang_off_its_site": 0.0, "host_atoms_that_moved_over_0.3_bonds": 0, "Lowdin_charge_e": 0.65, "moment_added_to_the_cell_muB": 1.0, "guest's_Hirshfeld_moment_muB": 0.65, "relaxation_volume_from_the_cell's_pressure_ang3": 9.9, "atoms": ["Ta 0.00 0.00 0.00", "Si 1.19 -0.85 -2.03", "Si 1.20 -0.84 2.03", "Si -0.01 2.50 0.01", "Si -2.36 -0.82 0.00", "Si -0.01 0.00 -3.87", "Si -0.01 0.01 3.87", "Si 2.25 3.15 0.00", "Si -2.22 -3.17 0.00", "Si -1.13 3.18 -1.95", "Si -3.38 0.01 1.95", "Si 3.38 -0.01 -1.94", "Si 1.13 -3.19 1.94", "Si -3.38 0.01 -1.95", "Si -1.13 3.19 1.95", "Si 3.39 -0.01 1.95", "Si 1.14 -3.19 -1.95"]}}, "run_times": ["r²SCAN relaxation of the host alone in the dipole's cell, with a search for lower electronic states, in our DFT code (576 atoms): 339 s on 32 vCPUs (AMD EPYC).", "a search of a defect's sites and shapes, with the learned potential PET-MAD, 2 runs (576 atoms): 393 to 411 s each on 16 vCPUs (AMD EPYC).", "r²SCAN relaxation of the defect in the dipole's cell, with a search for lower electronic states, in our DFT code, 18 runs (576 atoms): 44 to 129 s each on one H100.", "relaxations with a learned potential, and not DFT, 6 runs (576 atoms): 6 to 16 s each on one shared H100.", "r²SCAN relaxation of the host after the guest has left, in the dipole's cell, with a search for lower electronic states, in our DFT code, 2 runs (576 atoms): 28 to 29 s each on one H100.", "HSE06 single point of the defect in the dipole's cell, with a search for lower electronic states, in our DFT code, 3 runs (576 atoms): 62 to 117 s each on one H100.", "HSE06 single point of the host alone in the dipole's cell, with a search for lower electronic states, in our DFT code (576 atoms): 44 s on one H200.", "r²SCAN relaxation of carriers that the clean core traps, in the dipole's cell, with a search for lower electronic states, in our DFT code, 2 runs (576 atoms): 328 to 339 s each on 32 vCPUs (AMD EPYC).", "dielectric-dependent r²SCAN hybrid single point of the defect in the dipole's cell, with a search for lower electronic states, in our DFT code (576 atoms): 82 s on one H100.", "dielectric-dependent r²SCAN hybrid single point of the host alone in the dipole's cell, with a search for lower electronic states, in our DFT code (576 atoms): 54 s on one H200.", "r²SCAN relaxation of the host alone in the perfect supercell, with a search for lower electronic states, in our DFT code (576 atoms): 321 s on 32 vCPUs (AMD EPYC).", "r²SCAN relaxation of the defect in the perfect supercell, with a search for lower electronic states, in our DFT code, 9 runs (576 atoms): 44 to 143 s each on one H100.", "HSE06 single point of the defect in the perfect supercell, with a search for lower electronic states, in our DFT code, 3 runs (576 atoms): 58 to 212 s each on one H100.", "HSE06 single point of the host alone in the perfect supercell, with a search for lower electronic states, in our DFT code (576 atoms): 47 s on one H100.", "dielectric-dependent r²SCAN hybrid single point of the defect in the perfect supercell, with a search for lower electronic states, in our DFT code (576 atoms): 251 s on one H100.", "dielectric-dependent r²SCAN hybrid single point of the host alone in the perfect supercell, with a search for lower electronic states, in our DFT code (576 atoms): 56 s on one H200."]}